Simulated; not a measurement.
{"formula": "Ba2AgTeO6", "space_group": "Fm-3m", "property": "orbital make-up of the electronic states", "method": {"name": "r²SCAN, with Löwdin's projections of the states", "program": "our DFT code", "known_error": "In our tests on 61 crystals, our DFT code and VASP agreed within 0.05 eV on a centre and 1 point on a share nine times in ten, but another choice of orbitals often changes a share by 10 to 60% of itself, and typically moves a centre by 0.1 eV, or by 0.3 for an early metal's d and 0.7 for a metal's p."}, "notes": ["Our DFT code projects the states on free atoms' orbitals, made orthogonal by Löwdin's method, and our own script averages over energy, so counts and shares are approximate.", "A shell's centre is the mean energy of the middle 80% of its filled states, over all its element's atoms, and its marks are the means around their 10% and 90% points. Its count includes its share of the bonds, so a formally empty shell has one too.", "What a shell has below the lowest energy that is counted, as in the 2s bands of N, O and F, is left out, so its count can be short.", "Energies are from the Fermi level, and states are counted down to −12 eV, or −17 for Ba 5p and Te 5s. A shell may have gaps between its marks, so its centre is a mean and needn't be a level. Weight in a distant band can pull a mark far out, and the centre too.", "Densities of states are of both spins, and are converged to about 5%, except beside narrow peaks and in dips. Those at the Fermi level are averaged over about 0.1 eV, so beside a steep edge they take in its tail.", "The rest of the states lies in shells that aren't named, such as most elements' outer s, or in no orbital, as between the atoms. Most metals' empty p shells aren't projected on, so their neighbours' counts and shares take in part of that weight.", "The empty d shell of Ba is projected on for the shares, and not for the counts.", "The d shell of Ba is wide enough to take in part of the neighbours' states, so its weight at the Fermi level can be too high.", "These states are calculated without spin–orbit coupling, which would split Ba 5p and Te 5p.", "The remaining notes are on the crystal's structure and ground state.", "Without a U, r²SCAN can turn an insulating oxide or halide with moments into a metal.", "r²SCAN can give a metal moments that are too large, or that the real one lacks, and can choose the wrong order."], "caution": "The crystal's structure or ground state is in some doubt; see the notes after the results.", "values": {"filled_shells": {"Ag 4d": {"electrons_per_atom": 9.4, "centre_eV": -2.97, "lower_mark_eV": -4.8, "upper_mark_eV": -0.7}, "Ba 5p": {"electrons_per_atom": 5.9, "centre_eV": -10.93, "lower_mark_eV": -11.1, "upper_mark_eV": -10.1}, "Te 5s": {"electrons_per_atom": 0.7, "centre_eV": -9.55, "lower_mark_eV": -10.3, "upper_mark_eV": -6.2}, "Te 5p": {"electrons_per_atom": 1.2, "centre_eV": -5.56, "lower_mark_eV": -6.3, "upper_mark_eV": -2.4}, "O 2p": {"electrons_per_atom": 5.2, "centre_eV": -2.4, "lower_mark_eV": -6.0, "upper_mark_eV": -0.7}}, "states_at_the_fermi_level_per_eV_per_atom": 0.28, "mean_states_per_eV_per_atom_in_ranges_from_the_fermi_level": {"−1.5 to 0 eV": 0.79, "−0.3 to 0 eV": 0.36, "0 to 0.3 eV": 0.24, "0 to 1.5 eV": 0.067}, "shares_at_the_fermi_level_percent": {"O 2p": 52, "Ag 4d": 41, "Te 5p": 2, "Ba 5d": 1, "the rest": 4}, "states_at_the_fermi_level_per_eV_per_atom_of_its_element": {"Ag 4d": 1.16, "Ba 5d": 0.011, "Te 5s": 0.004, "Te 5p": 0.043, "O 2p": 0.25}}, "structure": {"cell": {"a": 8.353}, "sites": [["Ag", "4a", 0, 0, 0], ["Ba", "8c", 0.25, 0.25, 0.25], ["Te", "4b", 0.5, 0.5, 0.5], ["O", "24e", 0.2681, 0, 0]], "relaxed_in": "r²SCAN", "starting_structure": "a calculated one from the Alexandria database"}, "ground_state": {"method": "r²SCAN", "program": "our DFT code", "energy_above_hull_meV_per_atom": 7, "magnetic_order": "ferromagnetic", "kind_of_order_is_decided_in_this_method": false}, "notes_on_the_results": {"notes": ["Within 1.5 eV of the Fermi level the density of states, per eV and atom and averaged over about 0.1 eV, is highest (2.04) at −0.75 eV. It stays above half of that from −0.93 to −0.58 eV. Within 1.5 eV of the Fermi level it is lowest (0.000) at +1.25 eV.", "The remaining notes are on the crystal's structure and ground state.", "The crystal lies 7 meV per atom above another structure of this formula, one from our own calculations in space group I4/m.", "The magnetic order is undecided, since the lowest states are too close to rank with confidence."]}, "run_times": {"this_property": ["Our DFT code, r²SCAN single point with density of states, 2 runs (10 atoms, 8×8×8 k-mesh, 14×14×14 k-mesh for the density of states, spin-polarised): 24 to 32 s each on 16 vCPUs (AMD EPYC).", "Of these, the runs added for the analysis of the shells (methods run: r²SCAN) used 6.4 vCPU-minutes.", "Of these, the runs added for the analysis of the Fermi level (methods run: r²SCAN) used 8.5 vCPU-minutes.", "A calculation may also rest on runs that weren't added for it."]}}